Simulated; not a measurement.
{"formula": "FeS", "space_group": "P4/nmm", "property": "effective masses", "method": {"name": "r²SCAN+rVV10 without spin–orbit coupling or phonons, as the bare bands' conductivity masses, averaged over each edge's carriers at 300 K", "program": "The DFT code and BoltzTraP2 26.3.1", "known_error": "We have no test on magnets, whose masses depend strongly on the functional."}, "notes": ["A carrier's mass is the harmonic mean over directions.", "The distance to the next band is the least at one k-point, among the states within 0.1 eV of the edge.", "The masses are averaged over magnetic domains.", "The moments are held in their order, which a real crystal may have lost at 300 K. Another order, even of nearly the same energy, can halve or double a heavy mass.", "The remaining notes are on the crystal's structure and ground state.", "In square sheets of Fe in tetrahedra, r²SCAN gives moments that are too large, and often a gap. Real crystals with such sheets are mostly metals, with smaller moments or, as in FeSe and LiFeAs, no magnetic order.", "r²SCAN+rVV10 can choose the wrong magnetic order, or give one to a crystal that really has none."], "caution": "Some of these results are doubtful; see the notes after them.", "structure": {"origin_choice": 2, "cell": {"a": 3.824, "c": 5.024}, "sites": [["Fe", "2a", 0.75, 0.25, 0], ["S", "2c", 0.25, 0.25, 0.2506]], "relaxed_in": "r²SCAN+rVV10", "starting_structure": "a measured one from the Crystallography Open Database"}, "values": {"electron_mass_mₑ": 1.5, "electron_masses_by_direction_mₑ": {"in the ab plane": 1.4, "along c": 1.8}, "electron_density_of_states_mass_mₑ": 2.7, "effective_density_of_conduction_states_at_300_K_per_cm3": 1.1e+20, "distance_to_the_next_conduction_band_of_its_spin_eV": 0.29, "hole_mass_mₑ": 1.8, "hole_masses_by_direction_mₑ": {"in the ab plane": 1.2, "along c": 44}, "hole_density_of_states_mass_mₑ": 3.4, "effective_density_of_valence_states_at_300_K_per_cm3": 1.5e+20, "distance_to_the_next_valence_band_of_its_spin_eV": 0.52}, "ground_state": {"method": "r²SCAN+rVV10", "program": "dft", "energy_above_hull_meV_per_atom": 0, "magnetic_order": "antiferromagnetic"}, "notes_on_the_results": {"notes": ["The gap of these bands, 0.55 eV, is well under HSE06's, 1.76, but HSE06 can overstate the gaps of such compounds, so either may be the nearer.", "The real crystal may be a metal, without these band edges.", "The magnetic cell is twice as large as the crystal's primitive cell. That folds the bands, so the next band can be the same one, brought from another wavevector.", "The remaining notes are on the crystal's structure and ground state.", "Its volume ends 8% larger than in the measured structure from which it began, which is beyond the usual error.", "Only estimates put some other structures of this formula higher, so one may still be lower. They rest partly on stored DFT results in the DFT code's r²SCAN, shifted by a fit to the scale of the DFT code's r²SCAN+rVV10, and partly on a structure that a learned potential relaxed, and DFT didn't.", "In its magnetic order, a distortion strains the crystal by up to 2.0%, which is averaged out in the structure that is given."]}, "run_times": {"this_property": ["r²SCAN+rVV10 single point with band energies, 6 runs (8 atoms, 245 k-points, spin-polarised): from 7 s (bands at 19 k-points) to 26 s (bands at 320 k-points) on 16 vCPUs, summing to 88 s.", "r²SCAN+rVV10 single point with band energies (8 atoms, 245 k-points, bands at 1 k-point, spin-polarised): 78 s on 4 vCPUs (Intel Xeon).", "BoltzTraP2, band interpolation and Boltzmann transport (8 atoms, 8 bands, 582 irreducible k-points): 38 s on 4 vCPUs (AMD EPYC).", "Together these used 31 vCPU-minutes."]}}